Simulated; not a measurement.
{"formula": "BaSrAu10", "space_group": "Pmmm", "property": "electric field gradients and quadrupole couplings", "method": {"name": "r²SCAN", "program": "dft", "known_error": "These runs use's own PAW data, which differ from the ground state's."}, "notes": ["The gradients are for atoms at rest. Vzz is the tensor's principal value of largest size. A coupling is the size of eQVzz/h, for the isotope's tabulated quadrupole moment Q (Stone, IAEA, INDC(NDS)-0833, 2021). A site's number counts its element's sites in the structure's order.", "Spin–orbit coupling is left out, which can move the gradients at and beside Au. In our tests it moved some heavy elements' by next to nothing, and Bi's in Bi₂Se₃ by over half."], "caution": "Some of these results are doubtful; see the notes after them.", "structure": {"cell": {"a": 4.582, "b": 5.742, "c": 9.927}, "sites": [["Ba", "1a", 0, 0, 0], ["Sr", "1g", 0, 0.5, 0.5], ["Au", "1d", 0.5, 0, 0.5], ["Au", "1f", 0.5, 0.5, 0], ["Au", "2q", 0, 0, 0.3381], ["Au", "2r", 0, 0.5, 0.1725], ["Au", "4v", 0.5, 0.2511, 0.2528]], "relaxed_in": "r²SCAN", "starting_structure": "a calculated one from the Alexandria database"}, "values": {"sites": {"Ba": {"Vzz_1e21_V_per_m2": 10.3, "asymmetry": 0.02, "isotope": "137Ba", "quadrupole_coupling_size_MHz": 58.8, "highest_NQR_line_MHz": 29.4}, "Sr": {"Vzz_1e21_V_per_m2": 6.15, "asymmetry": 0.01, "isotope": "87Sr", "quadrupole_coupling_size_MHz": 45.4, "highest_NQR_line_MHz": 7.56}, "Au1": {"Vzz_1e21_V_per_m2": 22.0, "asymmetry": 0.53, "Vzz_axis": "along b", "isotope": "197Au", "quadrupole_coupling_size_MHz": 290, "highest_NQR_line_MHz": 152}, "Au2": {"Vzz_1e21_V_per_m2": 24.4, "asymmetry": 0.68, "Vzz_axis": "along b", "isotope": "197Au", "quadrupole_coupling_size_MHz": 323, "highest_NQR_line_MHz": 173}, "Au3": {"Vzz_1e21_V_per_m2": -23.5, "asymmetry": 0.05, "Vzz_axis": "along a", "isotope": "197Au", "quadrupole_coupling_size_MHz": 311, "highest_NQR_line_MHz": 156}, "Au4": {"Vzz_1e21_V_per_m2": -24.4, "asymmetry": 0.05, "Vzz_axis": "along a", "isotope": "197Au", "quadrupole_coupling_size_MHz": 323, "highest_NQR_line_MHz": 161}, "Au5": {"Vzz_1e21_V_per_m2": 23.7, "asymmetry": 0.57, "Vzz_axis": "at 90° to its shortest bond (to Au)", "isotope": "197Au", "quadrupole_coupling_size_MHz": 314, "highest_NQR_line_MHz": 165}}}, "ground_state": {"method": "r²SCAN", "program": "dft", "energy_above_hull_meV_per_atom": 0, "magnetic_order": "none"}, "notes_on_the_results": {"notes": ["By Löwdin's projections in the DFT code, Au2's d orbitals hold 9.74 electrons, and dxy + dx²−y² − (dxz + dyz)/2 − dz² is −0.02, with z along the axis of Vzz; Au4's d orbitals hold 9.73 electrons, and dxy + dx²−y² − (dxz + dyz)/2 − dz² is +0.04, with z along the axis of Vzz; Au5's d orbitals hold 9.73 electrons, and dxy + dx²−y² − (dxz + dyz)/2 − dz² is −0.02, with z along the axis of Vzz. These counts move charge from anions to cations, so they compare only between sites with like neighbours, and to about 0.03 electron. A positive imbalance makes Vzz more positive, but uneven p orbitals, which aren't counted, often outweigh it.", "The gradient at Au1, Au2, Au3, Au4 and Au5 is less sure than the known error says. Those of linear gold(I) were 11 to 38% too small, and those of square-planar gold(III) up to 1.9 mm/s off, most of all where the measured one is near zero.", "At Ba and Sr, a coarser mesh of k-points may change the gradient by up to a quarter, or by 0.04 × 10²¹ V/m² where it is small."]}, "run_times": {"this_property": ["r²SCAN single point with electric field gradients (12 atoms, 770 k-points): 67 s on 4 vCPUs (Intel Xeon).", "r²SCAN single point with electric field gradients on a coarser k-mesh as a check (12 atoms, 336 k-points): 30 s on 4 vCPUs (Intel Xeon).", "r²SCAN single point (12 atoms, 336 k-points): 22 s on 16 vCPUs (AMD EPYC).", "Together these used 12 vCPU-minutes."]}}